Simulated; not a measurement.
{"formula": "LaAgSb2", "space_group": "P4/nmm", "property": "the elastic constants, and the bulk, shear and Young's moduli", "method": {"name": "small strains, starting from the crystal as relaxed in BLYP", "program": "our DFT code", "run_in": "BLYP", "as_run": ["Our DFT code strained the relaxed crystal, in BLYP."], "in_general": "The cell is strained slightly along each independent direction, its atoms are relaxed, and the elastic constants are read from the stresses, in the ground state's own method and magnetic order. The moduli are Hill's means for a dense polycrystal at 0 K. They say how a perfect crystal gives at first, and nothing of when it yields or breaks. Our DFT code, VASP or ABINIT gives the forces and stresses, and our own scripts fit the constants to them. Outside our DFT code they also relax the atoms, and they correct VASP's stress for its cutoff."}, "notes": ["Our DFT code strained the relaxed crystal, in BLYP."], "caution": "Some of these results are doubtful; see the notes after them.", "values": {"bulk_modulus_in_GPa": null, "shear_modulus_in_GPa": null, "Young's_modulus_in_GPa": null}, "structure": {"origin_choice": 2, "cell": {"a": 4.512, "c": 11.404}, "sites": [["La", "2c", 0.25, 0.25, 0.2626], ["Ag", "2a", 0.75, 0.25, 0], ["Sb", "2b", 0.75, 0.25, 0.5], ["Sb", "2c", 0.25, 0.25, 0.83]], "relaxed_in": "BLYP", "starting_structure": "a calculated one from the Materials Project"}, "notes_on_the_results": {"notes": ["Stiffness: no reliable result. Two cells with opposite strains lie on average 2.21 meV per atom lower than they would if their stress were linear in the strain, so the stresses give no reliable elastic constants. That happens where a strain of that size tips the atoms towards another arrangement.", "A linear fit to the stresses all the same gives, in GPa, C₁₁ = 91.0, C₁₂ = 36.3, C₁₃ = 34.1, C₃₃ = 65.1, C₄₄ = 17.8, C₆₆ = 31.3 (atoms relaxed under strains of about 2%, x along a and y in the plane of a and b). Hill's mean of those gives a bulk modulus of 49.9 GPa and a shear modulus of 22.2 GPa. These numbers may be far off, and don't count as results."]}, "run_times": {"this_calculation": ["Our DFT code, BLYP relaxation in a fixed cell for the elastic constants, 5 runs (8 atoms, 1,350 k-points): from 15 s (3 steps) to 2.6 min (11 steps) on 16 vCPUs (AMD EPYC), summing to 6.0 min.", "Our DFT code, BLYP single point for the elastic constants (8 atoms, 1,350 k-points): 17 s on 4 vCPUs (AMD EPYC).", "Together these used 97 vCPU-minutes."]}}